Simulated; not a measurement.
{"formula": "ZrTiSbAs", "space_group": "P-3m1", "property": "electric field gradients and quadrupole couplings", "method": {"name": "r²SCAN", "program": "dft", "known_error": "In our tests on 74 crystals, 83 quadrupole couplings of various elements lay typically 10% from the measured ones, and within 25% four times in five, though small ones can be far off."}, "notes": ["The gradients are for atoms at rest. Vzz is the tensor's principal value of largest size. A coupling is the size of eQVzz/h, for the isotope's tabulated quadrupole moment Q (Stone, IAEA, INDC(NDS)-0833, 2021). A site's number counts its element's sites in the structure's order.", "Spin–orbit coupling is left out, which can move the gradients at and beside Sb. In our tests it moved some heavy elements' by next to nothing, and Bi's in Bi₂Se₃ by over half."], "caution": "Some of these results are doubtful; see the notes after them.", "values": {"sites": {"Zr": {"Vzz_1e21_V_per_m2": -1.89, "asymmetry": 0.0, "isotope": "91Zr", "quadrupole_coupling_size_MHz": 8.06, "highest_NQR_line_MHz": 2.42}, "Ti": {"Vzz_1e21_V_per_m2": -1.26, "asymmetry": 0.0, "isotope": "49Ti", "quadrupole_coupling_size_MHz": 7.55, "highest_NQR_line_MHz": 1.62}, "Sb": {"Vzz_1e21_V_per_m2": -4.71, "asymmetry": 0.0, "isotope": "121Sb", "quadrupole_coupling_size_MHz": 61.9, "highest_NQR_line_MHz": 18.6}, "As1": {"Vzz_1e21_V_per_m2": 1.82, "asymmetry": 0.0, "Vzz_axis": "along c", "isotope": "75As", "quadrupole_coupling_size_MHz": 13.7, "highest_NQR_line_MHz": 6.84}, "As2": {"Vzz_1e21_V_per_m2": 2.69, "asymmetry": 0.0, "Vzz_axis": "along c", "isotope": "75As", "quadrupole_coupling_size_MHz": 20.2, "highest_NQR_line_MHz": 10.1}}}, "structure": {"cell": {"a": 3.845, "c": 12.977}, "sites": [["Zr", "2d", "1/3", "2/3", 0.1143], ["Ti", "2d", "1/3", "2/3", 0.4002], ["Sb", "2d", "1/3", "2/3", 0.7355], ["As", "1a", 0, 0, 0], ["As", "1b", 0, 0, 0.5]], "relaxed_in": "r²SCAN", "starting_structure": "a calculated one from the Open Quantum Materials Database"}, "ground_state": {"method": "r²SCAN", "program": "dft", "energy_above_hull_meV_per_atom": 10, "magnetic_order": "none"}, "notes_on_the_results": {"notes": ["By Löwdin's projections, As1's p orbital along the axis of Vzz holds 1.29 electrons, and the two across it 1.29 each on average; As2's p orbital along the axis of Vzz holds 1.32 electrons, and the two across it 1.34 each on average. These counts move charge from anions to cations, so they compare only between sites with like neighbours, and to about 0.03 electron. In our tests an imbalance of under 0.2 electron followed the gradient poorly.", "At Zr, Ti and Sb, a coarser mesh of k-points may change the gradient by up to a quarter, or by 0.04 × 10²¹ V/m² where it is small."]}, "run_times": {"this_property": ["r²SCAN single point with electric field gradients, 2 runs (8 atoms): 11 s (1,445 k-points) and 26 s (3,087 k-points) on 16 vCPUs (Intel Xeon).", "r²SCAN single point (8 atoms, 676 k-points): 28 s on 4 vCPUs (Intel Xeon).", "Together these used 12 vCPU-minutes."]}}